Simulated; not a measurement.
{"series": "F on O in InGaZnO₄", "what_changes": "the dopant's concentration, and with it the shape of its ordered array", "about": "These values are gathered from the members' own records, and the series may have further members that aren't given here. A pair of members is compared in the methods that have both. The methods disagree on it if two put it in opposite orders, each by more than any stated margin, and it's otherwise too close to tell if one is within that margin. Signs are counted likewise. A percentage is null where the mean size is within the margin. Agreement between methods doesn't show that they're right.", "quantities": [{"quantity": "free electrons for each dopant, with holes negative", "methods_and_checks": ["Plane-wave PAW calculations in VASP 6.6.1 (our patched build) of ordered supercells with the undoped lattice, on r²SCAN's structures (with rVV10 in a layered host), with no spin–orbit coupling. Our own script unfolds their bands onto the host's."], "members": [{"member": "1% of the O sites (4.9×10²⁰ cm⁻³)", "note": "It takes the site O 3a, beside 1 Ga and 3 Zn. Another site or form lies close, and the other methods might prefer it.", "r²SCAN": 1.0, "TASK": 1.0, "LAK": 1.0}, {"member": "1.56% of the O sites (7.7×10²⁰ cm⁻³)", "note": "It takes the site O 3a, beside 1 Ga and 3 Zn. Another site or form lies close, and the other methods might prefer it.", "r²SCAN": 1.0, "TASK": 1.0, "LAK": 1.0}, {"member": "2.78% of the O sites (1.4×10²¹ cm⁻³)", "note": "It takes the site O 3a, beside 1 Ga and 3 Zn. Another site or form lies close, and the other methods might prefer it.", "HSE06": 1.0, "r²SCAN": 1.0, "TASK": 1.0, "LAK": 1.0}, {"member": "6.25% of the O sites (3.1×10²¹ cm⁻³)", "note": "It takes the site O 3a, beside 1 Ga and 3 Zn. Another site or form lies close, and the other methods might prefer it.", "HSE06": 1.0, "r²SCAN": 1.0, "TASK": 1.0, "LAK": 1.0}], "agreement": {"margin": 0.15, "all methods": {"on_each_member's_sign": {"agree": 4, "disagree": 0}, "on_each_pair's_order": {"agree": 0, "disagree": 0, "too_close_to_tell": 6}}, "TASK against r²SCAN": {"on_each_member's_sign": {"agree": 4, "disagree": 0}, "on_each_pair's_order": {"agree": 0, "disagree": 0, "too_close_to_tell": 6}, "mean_difference": 0.0, "mean_absolute_difference_as_percent_of_the_mean_size": 0.0, "mean_absolute_difference_in_changes_between_members_as_percent_of_their_mean_size": null}, "LAK against r²SCAN": {"on_each_member's_sign": {"agree": 4, "disagree": 0}, "on_each_pair's_order": {"agree": 0, "disagree": 0, "too_close_to_tell": 6}, "mean_difference": 0.0, "mean_absolute_difference_as_percent_of_the_mean_size": 0.0, "mean_absolute_difference_in_changes_between_members_as_percent_of_their_mean_size": null}, "HSE06 against r²SCAN": {"on_each_member's_sign": {"agree": 2, "disagree": 0}, "on_each_pair's_order": {"agree": 0, "disagree": 0, "too_close_to_tell": 1}, "mean_difference": 0.0, "mean_absolute_difference_as_percent_of_the_mean_size": 0.0, "mean_absolute_difference_in_changes_between_members_as_percent_of_their_mean_size": null}}}, {"quantity": "the change in the gap between the host's band edges, at the undoped lattice, in eV", "methods_and_checks": ["Plane-wave PAW calculations in VASP 6.6.1 (our patched build) of ordered supercells with the undoped lattice, on r²SCAN's structures (with rVV10 in a layered host), with no spin–orbit coupling. Our own script unfolds their bands onto the host's. None of these functionals has the carriers' dynamical screening, which narrows a real doped crystal's gap, and only the hybrid has part of their exchange. The gap's narrowing by carriers missed our check: for Si in β-Ga₂O₃ and Zn in GaAs, HSE06 gave only about 12% of that inferred from measurements, and the meta-GGAs about 5%. For 11 isovalent dopants in tetrahedral hosts and In₂O₃, HSE06's change of gap, with the lattice free, always had the measured sign, and a median error of 0.02 eV, or 18% (15 to 34% in the meta-GGAs). It missed our check on the differences between one host's dopants. The array's shape matters. For 147 dopants in two shapes of cell, scaled to one concentration, r²SCAN's change of gap differed by a median of 0.012 eV (28% of it), and for one in ten by over 0.04 eV, or more than its own size. The edges are the host's own, at 0.33 of the way from Γ to Z and at Γ, and each is the mean of any states that the dopant splits, at one k-point of the cell. Its own states, a split-off one or another valley may lie further into the gap."], "members": [{"member": "1% of the O sites (4.9×10²⁰ cm⁻³)", "note": "It takes the site O 3a, beside 1 Ga and 3 Zn. Another site or form lies close, and the other methods might prefer it.", "r²SCAN": -0.006, "TASK": -0.019, "LAK": -0.003}, {"member": "1.56% of the O sites (7.7×10²⁰ cm⁻³)", "note": "It takes the site O 3a, beside 1 Ga and 3 Zn. Another site or form lies close, and the other methods might prefer it.", "r²SCAN": 0.005, "TASK": -0.018, "LAK": 0.01}, {"member": "2.78% of the O sites (1.4×10²¹ cm⁻³)", "note": "It takes the site O 3a, beside 1 Ga and 3 Zn. Another site or form lies close, and the other methods might prefer it.", "HSE06": -0.101, "r²SCAN": 0.026, "TASK": -0.002, "LAK": 0.035}, {"member": "6.25% of the O sites (3.1×10²¹ cm⁻³)", "note": "It takes the site O 3a, beside 1 Ga and 3 Zn. Another site or form lies close, and the other methods might prefer it.", "HSE06": -0.166, "r²SCAN": 0.086, "TASK": 0.035, "LAK": 0.102}], "agreement": {"margin": 0.01, "all methods": {"on_each_member's_sign": {"agree": 0, "disagree": 2, "too_close_to_tell": 2}, "on_each_pair's_order": {"agree": 4, "disagree": 1, "too_close_to_tell": 1}}, "TASK against r²SCAN": {"on_each_member's_sign": {"agree": 1, "disagree": 0, "too_close_to_tell": 3}, "on_each_pair's_order": {"agree": 5, "disagree": 0, "too_close_to_tell": 1}, "mean_difference": -0.0287, "mean_absolute_difference_as_percent_of_the_mean_size": 93.5, "mean_absolute_difference_in_changes_between_members_as_percent_of_their_mean_size": 40.1}, "LAK against r²SCAN": {"on_each_member's_sign": {"agree": 2, "disagree": 0, "too_close_to_tell": 2}, "on_each_pair's_order": {"agree": 6, "disagree": 0}, "mean_difference": 0.00825, "mean_absolute_difference_as_percent_of_the_mean_size": 26.8, "mean_absolute_difference_in_changes_between_members_as_percent_of_their_mean_size": 14.5}, "HSE06 against r²SCAN": {"on_each_member's_sign": {"agree": 0, "disagree": 2}, "on_each_pair's_order": {"agree": 0, "disagree": 1}, "mean_difference": -0.19, "mean_absolute_difference_as_percent_of_the_mean_size": 338.4, "mean_absolute_difference_in_changes_between_members_as_percent_of_their_mean_size": 208.3}}}, {"quantity": "the change in the gap once the lattice is free, in eV", "methods_and_checks": ["Plane-wave PAW calculations in VASP 6.6.1 (our patched build) of ordered supercells with the undoped lattice, on r²SCAN's structures (with rVV10 in a layered host), with no spin–orbit coupling. Our own script unfolds their bands onto the host's. None of these functionals has the carriers' dynamical screening, which narrows a real doped crystal's gap, and only the hybrid has part of their exchange. The gap's narrowing by carriers missed our check: for Si in β-Ga₂O₃ and Zn in GaAs, HSE06 gave only about 12% of that inferred from measurements, and the meta-GGAs about 5%. For 11 isovalent dopants in tetrahedral hosts and In₂O₃, HSE06's change of gap, with the lattice free, always had the measured sign, and a median error of 0.02 eV, or 18% (15 to 34% in the meta-GGAs). It missed our check on the differences between one host's dopants. The array's shape matters. For 147 dopants in two shapes of cell, scaled to one concentration, r²SCAN's change of gap differed by a median of 0.012 eV (28% of it), and for one in ten by over 0.04 eV, or more than its own size. The edges are the host's own, at 0.33 of the way from Γ to Z and at Γ, and each is the mean of any states that the dopant splits, at one k-point of the cell. Its own states, a split-off one or another valley may lie further into the gap. To that is added the undoped host's change of gap, in r²SCAN, under the strain that would free the doped cell."], "members": [{"member": "1% of the O sites (4.9×10²⁰ cm⁻³)", "note": "It takes the site O 3a, beside 1 Ga and 3 Zn. Another site or form lies close, and the other methods might prefer it.", "r²SCAN": -0.022, "TASK": -0.034, "LAK": -0.019}, {"member": "1.56% of the O sites (7.7×10²⁰ cm⁻³)", "note": "It takes the site O 3a, beside 1 Ga and 3 Zn. Another site or form lies close, and the other methods might prefer it.", "r²SCAN": -0.018, "TASK": -0.042, "LAK": -0.014}, {"member": "2.78% of the O sites (1.4×10²¹ cm⁻³)", "note": "It takes the site O 3a, beside 1 Ga and 3 Zn. Another site or form lies close, and the other methods might prefer it.", "HSE06": -0.143, "r²SCAN": -0.015, "TASK": -0.043, "LAK": -0.007}, {"member": "6.25% of the O sites (3.1×10²¹ cm⁻³)", "note": "It takes the site O 3a, beside 1 Ga and 3 Zn. Another site or form lies close, and the other methods might prefer it.", "HSE06": -0.257, "r²SCAN": -0.006, "TASK": -0.056, "LAK": 0.011}], "agreement": {"margin": 0.01, "all methods": {"on_each_member's_sign": {"agree": 2, "disagree": 1, "too_close_to_tell": 1}, "on_each_pair's_order": {"agree": 0, "disagree": 3, "too_close_to_tell": 3}}, "TASK against r²SCAN": {"on_each_member's_sign": {"agree": 3, "disagree": 0, "too_close_to_tell": 1}, "on_each_pair's_order": {"agree": 0, "disagree": 2, "too_close_to_tell": 4}, "mean_difference": -0.0285, "mean_absolute_difference_as_percent_of_the_mean_size": 186.9, "mean_absolute_difference_in_changes_between_members_as_percent_of_their_mean_size": null}, "LAK against r²SCAN": {"on_each_member's_sign": {"agree": 2, "disagree": 0, "too_close_to_tell": 2}, "on_each_pair's_order": {"agree": 2, "disagree": 0, "too_close_to_tell": 4}, "mean_difference": 0.008, "mean_absolute_difference_as_percent_of_the_mean_size": 52.5, "mean_absolute_difference_in_changes_between_members_as_percent_of_their_mean_size": null}, "HSE06 against r²SCAN": {"on_each_member's_sign": {"agree": 1, "disagree": 0, "too_close_to_tell": 1}, "on_each_pair's_order": {"agree": 0, "disagree": 0, "too_close_to_tell": 1}, "mean_difference": -0.19, "mean_absolute_difference_as_percent_of_the_mean_size": 1804.8, "mean_absolute_difference_in_changes_between_members_as_percent_of_their_mean_size": null}}}, {"quantity": "the Fermi level's depth into the conduction band, in eV", "methods_and_checks": ["Plane-wave PAW calculations in VASP 6.6.1 (our patched build) of ordered supercells with the undoped lattice, on r²SCAN's structures (with rVV10 in a layered host), with no spin–orbit coupling. Our own script unfolds their bands onto the host's. The rise of the absorption edge, or of the Fermi level over the valence edge, missed our check: for 10 donors in oxides and GaN, HSE06's was always above the measured one, by a median of 0.24 eV, or 82%, and the meta-GGAs' by 0.23 to 0.29 eV. It had the right order in 39 of the 41 pairs of one lab's samples that differ by over 0.05 eV. Between two shapes of cell, for 120 donors and acceptors in r²SCAN, the dopant's effect on the Fermi level differed by a median of 0.006 eV (2% of its depth), and for one in ten by over 0.04 eV (9%). Its effect on the mass differed by under 4% of the mass for nine in ten."], "members": [{"member": "1% of the O sites (4.9×10²⁰ cm⁻³)", "note": "It takes the site O 3a, beside 1 Ga and 3 Zn. Another site or form lies close, and the other methods might prefer it.", "r²SCAN": 0.783, "TASK": 0.711, "LAK": 0.757}, {"member": "1.56% of the O sites (7.7×10²⁰ cm⁻³)", "note": "It takes the site O 3a, beside 1 Ga and 3 Zn. Another site or form lies close, and the other methods might prefer it.", "r²SCAN": 0.995, "TASK": 0.916, "LAK": 0.965}, {"member": "2.78% of the O sites (1.4×10²¹ cm⁻³)", "note": "It takes the site O 3a, beside 1 Ga and 3 Zn. Another site or form lies close, and the other methods might prefer it.", "HSE06": 1.362, "r²SCAN": 1.331, "TASK": 1.248, "LAK": 1.301}, {"member": "6.25% of the O sites (3.1×10²¹ cm⁻³)", "note": "It takes the site O 3a, beside 1 Ga and 3 Zn. Another site or form lies close, and the other methods might prefer it.", "HSE06": 2.091, "r²SCAN": 1.972, "TASK": 1.904, "LAK": 1.938}], "agreement": {"margin": 0.03, "all methods": {"on_each_member's_sign": {"agree": 4, "disagree": 0}, "on_each_pair's_order": {"agree": 6, "disagree": 0}}, "TASK against r²SCAN": {"on_each_member's_sign": {"agree": 4, "disagree": 0}, "on_each_pair's_order": {"agree": 6, "disagree": 0}, "mean_difference": -0.0755, "mean_absolute_difference_as_percent_of_the_mean_size": 5.9, "mean_absolute_difference_in_changes_between_members_as_percent_of_their_mean_size": 1.3}, "LAK against r²SCAN": {"on_each_member's_sign": {"agree": 4, "disagree": 0}, "on_each_pair's_order": {"agree": 6, "disagree": 0}, "mean_difference": -0.03, "mean_absolute_difference_as_percent_of_the_mean_size": 2.4, "mean_absolute_difference_in_changes_between_members_as_percent_of_their_mean_size": 0.6}, "HSE06 against r²SCAN": {"on_each_member's_sign": {"agree": 2, "disagree": 0}, "on_each_pair's_order": {"agree": 1, "disagree": 0}, "mean_difference": 0.075, "mean_absolute_difference_as_percent_of_the_mean_size": 4.5, "mean_absolute_difference_in_changes_between_members_as_percent_of_their_mean_size": 13.7}}}, {"quantity": "the electrons' optical mass, in free electron masses", "methods_and_checks": ["Plane-wave PAW calculations in VASP 6.6.1 (our patched build) of ordered supercells with the undoped lattice, on r²SCAN's structures (with rVV10 in a layered host), with no spin–orbit coupling. Our own script unfolds their bands onto the host's. The masses missed our check against measured plasma energies: for 10 pairs of host and dopant, HSE06's median error was 32%, and the meta-GGAs' 19 to 34%. In HSE06, Mo in In₂O₃ got no mass, and counts as a miss. P in Ge was within 1%, Sn in In₂O₃ about 10% too light, C in GaAs 45% too heavy, and Nb in SrTiO₃ 65% too light. Two labs' masses for Al in ZnO themselves differ by a factor of 1.8. Between two shapes of cell, for 120 donors and acceptors in r²SCAN, the dopant's effect on the Fermi level differed by a median of 0.006 eV (2% of its depth), and for one in ten by over 0.04 eV (9%). Its effect on the mass differed by under 4% of the mass for nine in ten."], "members": [{"member": "1% of the O sites (4.9×10²⁰ cm⁻³)", "note": "It takes the site O 3a, beside 1 Ga and 3 Zn. Another site or form lies close, and the other methods might prefer it.", "r²SCAN": 0.355, "TASK": 0.369, "LAK": 0.36}, {"member": "1.56% of the O sites (7.7×10²⁰ cm⁻³)", "note": "It takes the site O 3a, beside 1 Ga and 3 Zn. Another site or form lies close, and the other methods might prefer it.", "r²SCAN": 0.391, "TASK": 0.401, "LAK": 0.394}, {"member": "2.78% of the O sites (1.4×10²¹ cm⁻³)", "note": "It takes the site O 3a, beside 1 Ga and 3 Zn. Another site or form lies close, and the other methods might prefer it.", "HSE06": 0.442, "r²SCAN": 0.465, "TASK": 0.473, "LAK": 0.464}, {"member": "6.25% of the O sites (3.1×10²¹ cm⁻³)", "note": "It takes the site O 3a, beside 1 Ga and 3 Zn. Another site or form lies close, and the other methods might prefer it.", "HSE06": 0.609, "r²SCAN": 0.654, "TASK": 0.647, "LAK": 0.642}], "agreement": {"margin": 0.05, "all methods": {"on_each_member's_sign": {"agree": 4, "disagree": 0}, "on_each_pair's_order": {"agree": 5, "disagree": 0, "too_close_to_tell": 1}}, "TASK against r²SCAN": {"on_each_member's_sign": {"agree": 4, "disagree": 0}, "on_each_pair's_order": {"agree": 5, "disagree": 0, "too_close_to_tell": 1}, "mean_difference": 0.00625, "mean_absolute_difference_as_percent_of_the_mean_size": 2.1, "mean_absolute_difference_in_changes_between_members_as_percent_of_their_mean_size": 6.7}, "LAK against r²SCAN": {"on_each_member's_sign": {"agree": 4, "disagree": 0}, "on_each_pair's_order": {"agree": 5, "disagree": 0, "too_close_to_tell": 1}, "mean_difference": -0.00125, "mean_absolute_difference_as_percent_of_the_mean_size": 1.1, "mean_absolute_difference_in_changes_between_members_as_percent_of_their_mean_size": 5.7}, "HSE06 against r²SCAN": {"on_each_member's_sign": {"agree": 2, "disagree": 0}, "on_each_pair's_order": {"agree": 1, "disagree": 0}, "mean_difference": -0.034, "mean_absolute_difference_as_percent_of_the_mean_size": 6.1, "mean_absolute_difference_in_changes_between_members_as_percent_of_their_mean_size": 11.6}}}, {"quantity": "the electrons' optical mass over that of the undoped host's rigid bands with as many, less one, in %", "methods_and_checks": ["Plane-wave PAW calculations in VASP 6.6.1 (our patched build) of ordered supercells with the undoped lattice, on r²SCAN's structures (with rVV10 in a layered host), with no spin–orbit coupling. Our own script unfolds their bands onto the host's. Between two shapes of cell, for 120 donors and acceptors in r²SCAN, the dopant's effect on the Fermi level differed by a median of 0.006 eV (2% of its depth), and for one in ten by over 0.04 eV (9%). Its effect on the mass differed by under 4% of the mass for nine in ten."], "members": [{"member": "1% of the O sites (4.9×10²⁰ cm⁻³)", "note": "It takes the site O 3a, beside 1 Ga and 3 Zn. Another site or form lies close, and the other methods might prefer it.", "r²SCAN": 0.0, "TASK": 0.0, "LAK": 0.0}, {"member": "1.56% of the O sites (7.7×10²⁰ cm⁻³)", "note": "It takes the site O 3a, beside 1 Ga and 3 Zn. Another site or form lies close, and the other methods might prefer it.", "r²SCAN": 0.0, "TASK": 0.0, "LAK": 0.0}, {"member": "2.78% of the O sites (1.4×10²¹ cm⁻³)", "note": "It takes the site O 3a, beside 1 Ga and 3 Zn. Another site or form lies close, and the other methods might prefer it.", "HSE06": -2.0, "r²SCAN": 0.0, "TASK": 0.0, "LAK": 0.0}, {"member": "6.25% of the O sites (3.1×10²¹ cm⁻³)", "note": "It takes the site O 3a, beside 1 Ga and 3 Zn. Another site or form lies close, and the other methods might prefer it.", "HSE06": -4.0, "r²SCAN": 0.0, "TASK": -1.0, "LAK": 0.0}], "agreement": {"margin": 8.0, "all methods": {"on_each_member's_sign": {"agree": 0, "disagree": 0, "too_close_to_tell": 4}, "on_each_pair's_order": {"agree": 0, "disagree": 0, "too_close_to_tell": 6}}, "TASK against r²SCAN": {"on_each_member's_sign": {"agree": 0, "disagree": 0, "too_close_to_tell": 4}, "on_each_pair's_order": {"agree": 0, "disagree": 0, "too_close_to_tell": 6}, "mean_difference": -0.25, "mean_absolute_difference_as_percent_of_the_mean_size": null, "mean_absolute_difference_in_changes_between_members_as_percent_of_their_mean_size": null}, "LAK against r²SCAN": {"on_each_member's_sign": {"agree": 0, "disagree": 0, "too_close_to_tell": 4}, "on_each_pair's_order": {"agree": 0, "disagree": 0, "too_close_to_tell": 6}, "mean_difference": 0.0, "mean_absolute_difference_as_percent_of_the_mean_size": null, "mean_absolute_difference_in_changes_between_members_as_percent_of_their_mean_size": null}, "HSE06 against r²SCAN": {"on_each_member's_sign": {"agree": 0, "disagree": 0, "too_close_to_tell": 2}, "on_each_pair's_order": {"agree": 0, "disagree": 0, "too_close_to_tell": 1}, "mean_difference": -3.0, "mean_absolute_difference_as_percent_of_the_mean_size": null, "mean_absolute_difference_in_changes_between_members_as_percent_of_their_mean_size": null}}}, {"quantity": "the rise of the vertical absorption edge with electrons, at the undoped lattice, in eV", "methods_and_checks": ["Plane-wave PAW calculations in VASP 6.6.1 (our patched build) of ordered supercells with the undoped lattice, on r²SCAN's structures (with rVV10 in a layered host), with no spin–orbit coupling. Our own script unfolds their bands onto the host's. None of these functionals has the carriers' dynamical screening, which narrows a real doped crystal's gap, and only the hybrid has part of their exchange. The rise of the absorption edge, or of the Fermi level over the valence edge, missed our check: for 10 donors in oxides and GaN, HSE06's was always above the measured one, by a median of 0.24 eV, or 82%, and the meta-GGAs' by 0.23 to 0.29 eV. It had the right order in 39 of the 41 pairs of one lab's samples that differ by over 0.05 eV."], "members": [{"member": "1% of the O sites (4.9×10²⁰ cm⁻³)", "note": "It takes the site O 3a, beside 1 Ga and 3 Zn. Another site or form lies close, and the other methods might prefer it.", "r²SCAN": 0.78, "TASK": 0.695, "LAK": 0.756}, {"member": "1.56% of the O sites (7.7×10²⁰ cm⁻³)", "note": "It takes the site O 3a, beside 1 Ga and 3 Zn. Another site or form lies close, and the other methods might prefer it.", "r²SCAN": 1.002, "TASK": 0.9, "LAK": 0.977}, {"member": "2.78% of the O sites (1.4×10²¹ cm⁻³)", "note": "It takes the site O 3a, beside 1 Ga and 3 Zn. Another site or form lies close, and the other methods might prefer it.", "HSE06": 1.27, "r²SCAN": 1.366, "TASK": 1.257, "LAK": 1.344}, {"member": "6.25% of the O sites (3.1×10²¹ cm⁻³)", "note": "It takes the site O 3a, beside 1 Ga and 3 Zn. Another site or form lies close, and the other methods might prefer it.", "HSE06": 1.927, "r²SCAN": 2.059, "TASK": 1.942, "LAK": 2.043}], "agreement": {"margin": 0.03, "all methods": {"on_each_member's_sign": {"agree": 4, "disagree": 0}, "on_each_pair's_order": {"agree": 6, "disagree": 0}}, "TASK against r²SCAN": {"on_each_member's_sign": {"agree": 4, "disagree": 0}, "on_each_pair's_order": {"agree": 6, "disagree": 0}, "mean_difference": -0.103, "mean_absolute_difference_as_percent_of_the_mean_size": 7.9, "mean_absolute_difference_in_changes_between_members_as_percent_of_their_mean_size": 2.5}, "LAK against r²SCAN": {"on_each_member's_sign": {"agree": 4, "disagree": 0}, "on_each_pair's_order": {"agree": 6, "disagree": 0}, "mean_difference": -0.0218, "mean_absolute_difference_as_percent_of_the_mean_size": 1.7, "mean_absolute_difference_in_changes_between_members_as_percent_of_their_mean_size": 0.7}, "HSE06 against r²SCAN": {"on_each_member's_sign": {"agree": 2, "disagree": 0}, "on_each_pair's_order": {"agree": 1, "disagree": 0}, "mean_difference": -0.114, "mean_absolute_difference_as_percent_of_the_mean_size": 6.7, "mean_absolute_difference_in_changes_between_members_as_percent_of_their_mean_size": 5.2}}}, {"quantity": "the lattice's mean linear strain over the dopants' density, in Å³", "methods_and_checks": ["r²SCAN in VASP 6.6.1 (our patched build): the stress of an ordered supercell, relaxed at the undoped lattice, over the host's stiffness. Against measured lattices, for 17 dopants in Si, Ge, diamond, GaAs, GaSb and two oxides, the median error in the strain over the dopants' density was 0.25 Å³, or 9%, with every sign right, which passed our check. In those oxides, Nb's in SrTiO₃ was 1% too large, and Sn's in In₂O₃ 37% too small. It has no layered host."], "members": [{"member": "1% of the O sites (4.9×10²⁰ cm⁻³)", "note": "It takes the site O 3a, beside 1 Ga and 3 Zn. Another site or form lies close, and the other methods might prefer it.", "r²SCAN": 2.28}, {"member": "1.56% of the O sites (7.7×10²⁰ cm⁻³)", "note": "It takes the site O 3a, beside 1 Ga and 3 Zn. Another site or form lies close, and the other methods might prefer it.", "r²SCAN": 2.23}, {"member": "2.78% of the O sites (1.4×10²¹ cm⁻³)", "note": "It takes the site O 3a, beside 1 Ga and 3 Zn. Another site or form lies close, and the other methods might prefer it.", "r²SCAN": 2.24}, {"member": "6.25% of the O sites (3.1×10²¹ cm⁻³)", "note": "It takes the site O 3a, beside 1 Ga and 3 Zn. Another site or form lies close, and the other methods might prefer it.", "r²SCAN": 2.23}]}]}